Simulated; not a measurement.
{"formula": "FeNF2", "space_group": "C2/m", "property": "band gap", "method": {"name": "HSE06, without phonons or spin–orbit coupling", "program": "dft", "known_error": "In our tests on 44 magnetic insulators of 3d metals, HSE06 missed the measured gap, mostly an edge of absorption, by 0.7 eV on average, and was usually too wide."}, "notes": ["The least direct gap is taken within one spin.", "HSE06's band edges were sought on its k-mesh, at points where the ground state's bands lie at or near their edges, and where its own levels pointed to a narrower gap. So a place that symmetry doesn't fix is usually taken from those bands, and is only rough.", "Excitations within a partly filled d shell can absorb light far below this gap.", "Coordinates of k are in the reciprocal axes of the conventional cell.", "The remaining notes are on the crystal's structure and ground state.", "r²SCAN+U+rVV10 can choose the wrong magnetic order, or give one to a crystal that really has none."], "caution": "The crystal's structure or ground state is in some doubt; see the notes after the results.", "structure": {"cell": {"a": 14.122, "b": 3.335, "c": 5.456, "beta": 91.78}, "sites": [["Fe", "4i", 0.2478, 0, 0.2506], ["N", "4i", 0.0101, 0, 0.0976], ["F", "4i", 0.1842, 0, 0.5742], ["F", "4i", 0.3163, 0, 0.9323]], "relaxed_in": "r²SCAN+U+rVV10 (U = 2.5 eV on Fe)", "starting_structure": "a calculated one from the Alexandria database"}, "values": {"band_gap_eV": 4.03, "gap_type": "indirect", "valence_top_at": "near k = (1, 0.2, 0)", "conduction_bottom_at": "zone-boundary point k = (0.5, 0.5, −0.5)", "least_direct_gap_eV": 4.15, "least_direct_gap_at": "near k = (1, 0.33, −0.33)", "sizes_of_the_largest_moments_within_atomic_spheres_μB": {"Fe": 3.46}}, "ground_state": {"method": "r²SCAN+U+rVV10", "program": "dft", "energy_above_hull_meV_per_atom": 99, "band_gap_eV": 3.34, "magnetic_order": "ferromagnetic", "kind_of_order_is_decided_in_this_method": false}, "notes_on_the_results": {"notes": ["Both edges belong to the minority spin.", "The remaining notes are on the crystal's structure and ground state.", "The crystal's relaxation moved far from the starting structure.", "The crystal's relaxation began in space group P-1 with 8 atoms in the primitive cell, and ended within 0.03 Å of the higher symmetry of space group C2/m.", "The magnetic order is undecided, since the lowest states are too close to rank with confidence."]}, "run_times": {"this_property": ["HSE06 single point with band energies, 2 runs (8 atoms, 54 k-points, spin-polarised): 24 s (bands at 1 k-point) and 34 s (bands at 9 k-points) on 16 vCPUs (AMD EPYC)."]}}